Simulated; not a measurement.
{"material": "amorphous SiO₂/largely crystalline HfO₂ with an oxide layer of 75% Rb and 25% Y", "family": "dipole layers between amorphous silica and largely crystalline hafnia", "design": {"dopant": "Rb", "codopant": "Y", "share": 25}, "added_cations_1e14_per_cm2": {"Rb": 5.44, "Y": 1.81}, "method": "Learned potentials made this structure. NEP89 quenched the two films, and PET-MAD relaxed them, and then, with every mass set to 25 u, melted the middle of the stack at 5000 K, held it at 3200 K for 4.5 ps, cooled it to 1400 K in 9 ps and then to 100 K, and relaxed it. r²SCAN at 500 eV (PAW, Γ point, dipole correction) then relaxed it for up to 12 steps, towards 0.12 eV/Å. Atoms tagged 0 stayed where the potentials put them, and those tagged 2 moved as one body. The undoped stacks' and crystalline oxides' values were calculated beforehand in the DFT code, with the same PAW files. A threshold shift is the vacuum step of a blank, which is the same stack with a layer of HfO₂, less this stack's.", "check_against_measurements": "This method missed its check: for six elements, differences between mean shifts were 0.32 V off, where 0.25 was allowed and predicting no change gives 0.44. That supports a large change's direction, and not its size. The other quantities are unchecked. No measured shift was compared for Rb. Measured with Y alone, in other stacks: −0.14 V for 0.1 nm of its oxide, and −0.22 V for 0.7 nm (Zheng et al., IEEE Transactions on Electron Devices, 2022).", "limits": "There is no silicon channel, gate metal or fixed charge, and the layer was put at the interface by hand. The potentials have no explicit long-range electrostatics. PET-MAD's energies favour large dipoles more than r²SCAN's do, so it probably exaggerates differences between layers. The slab's free faces can set its gap. The melt's height is fixed by an assumed volume for each oxide, which the added thickness mostly repeats.", "note": "This is one small glass. Its step scatters from glass to glass by 0.6 to 1.2 V, depending on the layer, so only the mean of many is a prediction. A state's shares are as the DFT code divides it among the atoms, and another division would give other shares.", "zero_of_the_shifts": "The blank only adds HfO₂ to HfO₂, which should shift nothing, yet its vacuum step lies 0.26 ± 0.05 V from that of the stack with no layer, for an unknown cause. So the zero of these shifts is unsure by about that much, and those from the blank were mostly more negative than the measured ones.", "threshold_shift_of_all_cells_V": {"mean": -1.668, "standard_error": 0.107, "cells": 122, "mean_from_the_stack_with_no_layer": -1.406}, "r2SCAN": {"vacuum_step_hafnia_less_silica_eV": 0.274, "slab_gap_eV": 3.681, "highest_filled_state_shares": {"O": 0.94, "Si": 0.0, "Hf": 0.04, "Rb": 0.01, "Y": 0.0}, "lowest_empty_state_shares": {"O": 0.69, "Si": 0.26, "Hf": 0.01, "Rb": 0.05, "Y": 0.0}, "threshold_shift_V": -1.736, "largest_force_left_eV_per_angstrom": 0.101, "dopants": {"Rb": {"effective_coordination_number": 5.57, "oxygen_bond_angstrom": 2.928, "share_of_its_oxygens_on_Si": 0.75, "share_of_its_oxygens_on_Hf": 0.25}, "Y": {"effective_coordination_number": 5.09, "oxygen_bond_angstrom": 2.248, "share_of_its_oxygens_on_Si": 0.27, "share_of_its_oxygens_on_Hf": 0.73}}, "Si_O_Si_bridges": 45, "oxygens_on_one_Si": 6, "O_O_bonds": 0}, "structure_from_the_learned_potentials": {"cell_angstrom": [10.5, 10.5, 30.0], "elements": "O Si O O O O O O O O O O O Si Si Si O O Si Si O O O O Si Si O Si Si O Si O Si O O O O Si O Si Si O O O Si O O O O O Si O O O O O O O Si O Si O Si O O Si Si Si Si O O O Hf O O Hf Hf O O O O O O O O O O O O Hf O O O Hf O Hf O O O O O O Hf O Hf O O Hf Hf Hf O O Hf O O O Hf Hf O O O O Hf O Hf Hf O Hf O Hf O Hf O O Hf Hf O O O Hf O O O Hf O Rb O O Rb Rb Rb Y Y Rb Rb O O O", "tags": "01100111000100001100110111110001100100111000001010010110000111100011001111121122222111212221111211212221112211212222112211212122112221122211121211111111111111", "positions_angstrom": [[9.02, 7.674, 6.371], [8.497, 7.693, 12.366], [3.75, 7.67, 10.727], [6.569, 7.898, 8.981], [5.704, 0.952, 8.022], [3.559, 8.561, 13.216], [7.606, 6.464, 12.904], [2.799, 1.486, 10.19], [7.184, 9.766, 6.433], [5.627, 4.313, 5.805], [6.888, 3.154, 7.689], [1.382, 3.431, 10.913], [9.786, 10.264, 6.33], [10.114, 6.482, 6.709], [3.222, 9.884, 6.651], [6.782, 3.162, 6.061], [9.981, 7.51, 12.968], [1.776, 6.828, 13.873], [4.653, 4.762, 7.07], [9.652, 3.538, 6.345], [5.592, 5.631, 10.51], [1.289, 7.082, 11.153], [3.261, 10.345, 8.203], [5.946, 2.899, 10.047], [6.282, 5.604, 13.366], [2.268, 7.839, 10.091], [1.827, 9.438, 10.061], [0.788, 6.614, 12.615], [9.175, 4.836, 8.967], [6.327, 1.685, 5.571], [5.993, 0.391, 6.498], [7.34, 10.044, 10.504], [4.501, 7.791, 12.164], [0.166, 2.249, 6.204], [3.303, 5.57, 6.646], [9.78, 2.609, 12.387], [5.41, 5.811, 8.036], [2.508, 6.942, 7.063], [5.785, 8.696, 11.908], [5.42, 4.097, 11.08], [7.794, 8.73, 9.682], [2.224, 7.022, 8.655], [3.272, 8.268, 6.57], [9.987, 6.098, 8.301], [8.67, 9.215, 6.861], [1.891, 0.118, 6.03], [8.538, 7.732, 10.73], [4.352, 3.371, 7.907], [6.395, 0.768, 12.758], [10.084, 5.055, 5.898], [0.534, 0.724, 6.733], [9.631, 4.403, 10.423], [1.067, 7.062, 6.351], [2.595, 1.98, 12.854], [6.237, 4.184, 12.5], [8.748, 9.251, 8.483], [8.274, 3.358, 5.489], [9.363, 3.619, 7.928], [5.638, 2.512, 8.496], [3.882, 3.727, 11.295], [6.818, 9.943, 12.096], [4.935, 6.418, 12.918], [0.003, 3.798, 11.677], [4.597, 10.316, 5.931], [0.81, 0.624, 8.362], [6.348, 6.304, 9.236], [2.683, 2.611, 11.427], [2.821, 7.937, 14.561], [2.168, 0.381, 9.252], [7.698, 5.417, 9.231], [8.068, 9.169, 12.874], [0.354, 5.062, 12.686], [8.762, 9.955, 16.981], [9.887, 0.031, 15.524], [7.338, 8.644, 20.784], [1.961, 0.793, 24.078], [3.488, 7.829, 19.263], [0.208, 3.62, 20.856], [3.71, 7.192, 24.51], [3.71, 9.999, 24.45], [7.209, 10.001, 24.458], [7.212, 1.942, 24.508], [3.711, 4.749, 24.456], [7.58, 1.118, 20.179], [7.256, 3.928, 20.794], [3.61, 3.657, 20.742], [8.951, 4.796, 22.502], [2.144, 9.249, 15.14], [8.96, 7.517, 22.694], [8.96, 0.795, 24.08], [5.459, 10.044, 22.497], [3.98, 4.429, 17.155], [10.466, 8.44, 17.168], [3.426, 2.834, 18.172], [1.981, 9.218, 18.722], [1.961, 6.044, 24.082], [8.859, 9.102, 18.9], [5.144, 7.961, 18.262], [8.95, 10.045, 22.496], [1.891, 6.622, 18.798], [7.208, 4.752, 24.464], [5.46, 4.796, 22.501], [5.462, 0.794, 24.082], [1.685, 3.825, 18.7], [5.375, 4.639, 20.3], [9.081, 3.452, 18.814], [3.71, 1.94, 24.508], [0.211, 3.38, 22.982], [1.848, 10.277, 20.457], [0.37, 2.276, 19.255], [1.958, 4.791, 22.5], [8.872, 6.484, 18.998], [3.712, 8.63, 22.979], [1.961, 2.265, 22.691], [5.461, 7.517, 22.697], [1.958, 10.04, 22.495], [0.129, 7.696, 19.024], [9.107, 4.889, 20.332], [0.208, 9.999, 24.448], [0.212, 7.192, 24.508], [5.443, 2.961, 18.92], [0.239, 8.864, 20.76], [0.211, 8.629, 22.978], [6.312, 5.789, 18.905], [7.211, 3.385, 22.985], [8.862, 10.207, 20.513], [7.212, 7.193, 24.511], [3.711, 3.381, 22.982], [7.466, 1.069, 17.233], [7.344, 2.319, 18.733], [0.212, 1.94, 24.507], [8.959, 6.046, 24.085], [5.463, 2.267, 22.696], [7.491, 8.29, 16.969], [7.166, 7.738, 18.897], [5.462, 6.045, 24.086], [8.961, 2.269, 22.694], [0.21, 4.75, 24.453], [2.802, 1.649, 16.765], [1.996, 5.088, 20.312], [3.494, 9.005, 20.839], [1.961, 7.514, 22.693], [0.077, 0.907, 20.719], [7.21, 8.634, 22.982], [2.296, 1.423, 19.449], [9.232, 6.452, 15.691], [3.746, 7.145, 15.582], [10.156, 0.833, 18.071], [2.377, 4.015, 14.809], [4.31, 0.644, 14.478], [0.507, 0.029, 12.985], [5.208, 6.092, 16.698], [1.305, 10.329, 16.752], [7.976, 2.262, 14.362], [8.832, 1.643, 9.921], [0.24, 6.104, 20.584], [6.371, 5.351, 14.94], [3.855, 6.14, 20.347]]}, "structure_after_r2SCAN": {"cell_angstrom": [10.5, 10.5, 30.0], "elements": "O Si O O O O O O O O O O O Si Si Si O O Si Si O O O O Si Si O Si Si O Si O Si O O O O Si O Si Si O O O Si O O O O O Si O O O O O O O Si O Si O Si O O Si Si Si Si O O O Hf O O Hf Hf O O O O O O O O O O O O Hf O O O Hf O Hf O O O O O O Hf O Hf O O Hf Hf Hf O O Hf O O O Hf Hf O O O O Hf O Hf Hf O Hf O Hf O Hf O O Hf Hf O O O Hf O O O Hf O Rb O O Rb Rb Rb Y Y Rb Rb O O O", "tags": "01100111000100001100110111110001100100111000001010010110000111100011001111121122222111212221111211212221112211212222112211212122112221122211121211111111111111", "positions_angstrom": [[9.02, 7.674, 6.371], [8.362, 7.773, 12.39], [3.642, 7.647, 10.76], [6.569, 7.898, 8.981], [5.704, 0.952, 8.022], [3.43, 8.7, 13.194], [7.469, 6.565, 12.969], [2.762, 1.52, 10.166], [7.184, 9.766, 6.433], [5.627, 4.313, 5.805], [6.888, 3.154, 7.689], [1.391, 3.487, 10.988], [9.786, 10.264, 6.33], [10.114, 6.482, 6.709], [3.222, 9.884, 6.651], [6.782, 3.162, 6.061], [9.85, 7.588, 12.969], [1.666, 6.941, 13.792], [4.653, 4.762, 7.07], [9.652, 3.538, 6.345], [5.578, 5.647, 10.504], [1.127, 7.123, 11.096], [3.261, 10.345, 8.203], [5.95, 2.93, 10.042], [6.142, 5.686, 13.399], [2.189, 7.84, 10.089], [1.798, 9.448, 10.044], [0.645, 6.694, 12.581], [9.175, 4.836, 8.967], [6.327, 1.685, 5.571], [5.993, 0.391, 6.498], [7.266, 10.084, 10.458], [4.379, 7.885, 12.184], [0.166, 2.249, 6.204], [3.303, 5.57, 6.646], [9.745, 2.646, 12.388], [5.41, 5.811, 8.036], [2.508, 6.942, 7.063], [5.648, 8.79, 11.856], [5.403, 4.119, 11.085], [7.76, 8.762, 9.678], [2.224, 7.022, 8.655], [3.272, 8.268, 6.57], [9.987, 6.098, 8.301], [8.67, 9.215, 6.861], [1.891, 0.118, 6.03], [8.461, 7.769, 10.756], [4.352, 3.371, 7.907], [6.267, 0.879, 12.656], [10.084, 5.055, 5.898], [0.534, 0.724, 6.733], [9.634, 4.391, 10.407], [1.067, 7.062, 6.351], [2.596, 1.938, 12.846], [6.173, 4.268, 12.523], [8.748, 9.251, 8.483], [8.274, 3.358, 5.489], [9.363, 3.619, 7.928], [5.638, 2.512, 8.496], [3.876, 3.718, 11.29], [6.687, 10.028, 12.041], [4.816, 6.504, 12.913], [-0.018, 3.835, 11.695], [4.597, 10.316, 5.931], [0.81, 0.624, 8.362], [6.348, 6.304, 9.236], [2.679, 2.607, 11.441], [2.619, 8.101, 14.512], [2.168, 0.381, 9.252], [7.698, 5.417, 9.231], [7.919, 9.256, 12.85], [0.236, 5.135, 12.675], [8.375, 10.15, 16.837], [9.524, 0.216, 15.383], [6.868, 8.855, 20.652], [1.457, 1.012, 23.958], [3.029, 8.03, 19.151], [-0.29, 3.842, 20.721], [3.206, 7.411, 24.389], [3.206, 10.218, 24.33], [6.704, 10.22, 24.338], [6.707, 2.161, 24.388], [3.206, 4.969, 24.335], [7.106, 1.324, 20.027], [6.775, 4.122, 20.673], [3.113, 3.859, 20.592], [8.446, 5.015, 22.382], [1.87, 9.381, 15.075], [8.455, 7.737, 22.574], [8.455, 1.015, 23.96], [4.954, 10.263, 22.376], [3.571, 4.649, 17.133], [10.028, 8.656, 17.053], [2.973, 3.024, 18.118], [1.52, 9.425, 18.609], [1.456, 6.263, 23.962], [8.413, 9.337, 18.773], [4.708, 8.155, 18.185], [8.445, 10.264, 22.376], [1.415, 6.833, 18.697], [6.704, 4.971, 24.343], [4.955, 5.015, 22.381], [4.957, 1.014, 23.961], [1.207, 4.032, 18.569], [4.892, 4.833, 20.194], [8.596, 3.655, 18.675], [3.206, 2.159, 24.388], [-0.293, 3.6, 22.862], [1.361, 10.482, 20.341], [-0.106, 2.494, 19.119], [1.454, 5.011, 22.379], [8.407, 6.698, 18.851], [3.208, 8.849, 22.859], [1.457, 2.484, 22.57], [4.956, 7.736, 22.576], [1.453, 10.26, 22.375], [-0.34, 7.908, 18.928], [8.613, 5.096, 20.211], [-0.296, 10.219, 24.327], [-0.293, 7.411, 24.388], [4.98, 3.139, 18.824], [-0.249, 9.083, 20.647], [-0.293, 8.848, 22.858], [5.882, 5.987, 18.828], [6.706, 3.604, 22.865], [8.379, 10.422, 20.402], [6.708, 7.413, 24.39], [3.207, 3.6, 22.862], [7.051, 1.288, 17.082], [6.87, 2.524, 18.594], [-0.292, 2.16, 24.387], [8.455, 6.265, 23.965], [4.958, 2.487, 22.576], [7.059, 8.509, 16.834], [6.726, 7.977, 18.78], [4.957, 6.264, 23.966], [8.456, 2.488, 22.574], [-0.295, 4.969, 24.333], [2.441, 1.841, 16.673], [1.506, 5.303, 20.188], [2.995, 9.198, 20.722], [1.456, 7.734, 22.572], [-0.424, 1.123, 20.562], [6.706, 8.854, 22.862], [1.82, 1.632, 19.344], [8.894, 6.548, 15.742], [3.546, 7.332, 15.531], [9.765, 1.05, 17.891], [2.39, 4.138, 14.638], [4.293, 0.684, 14.665], [0.374, 0.104, 12.966], [4.905, 6.226, 16.691], [0.924, 10.513, 16.646], [7.843, 2.4, 14.316], [8.813, 1.66, 9.966], [-0.256, 6.319, 20.458], [6.154, 5.403, 14.966], [3.385, 6.338, 20.215]]}, "run_times": ["melt and quench of 2 cells with the learned potential PET-MAD, 64 runs (158 atoms): 3,027 to 5,849 s each on 4 vCPUs (AMD EPYC).", "r²SCAN relaxation, 123 runs (158 atoms): 144 to 1,060 s each on 16 vCPUs (AMD EPYC, Intel Xeon).", "HSE06 single point, 4 runs (158 atoms): 428 to 952 s each on 16 vCPUs (AMD EPYC, Intel Xeon)."]}